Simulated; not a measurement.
{"formula": "V2Te3", "space_group": "P-1", "property": "electric field gradients and quadrupole couplings", "method": {"name": "r²SCAN", "program": "dft", "known_error": "In our tests on 74 crystals, none a known magnet or with a U, 83 quadrupole couplings lay typically 10% from the measured ones, but small ones can be far off, and in four salts with nearly degenerate d orbitals Fe's Mössbauer splittings were mostly 1.6 to 3 times too large."}, "notes": ["The gradients are for atoms at rest. Vzz is the tensor's principal value of largest size. A coupling is the size of eQVzz/h, for the isotope's tabulated quadrupole moment Q (Stone, IAEA, INDC(NDS)-0833, 2021). A site's number counts its element's sites in the structure's order.", "Spin–orbit coupling is left out, which can move the gradients at and beside Te. In our tests it moved some heavy elements' by next to nothing, and Bi's in Bi₂Se₃ by over half.", "The gradients are those of the magnetic state, whose order, uneven filling of the orbitals or slight distortion can give a site a gradient or an asymmetry that the structure's symmetry forbids. Where it makes a site's atoms differ, the largest is given. An NQR line leaves out the hyperfine field of that order, which would split it.", "The remaining notes are on the crystal's structure and ground state.", "r²SCAN can give a metal moments that are too large, or that the real one lacks, and can choose the wrong order.", "r²SCAN's large moments on V made several metals' volumes over 5% too large in our tests."], "caution": "Some of these results are doubtful; see the notes after them.", "structure": {"cell": {"a": 7.361, "b": 7.869, "c": 9.293, "alpha": 90.24, "beta": 103.2, "gamma": 104.89}, "sites": [["V", "2i", 0.0194, 0.2463, 0.0295], ["V", "2i", 0.3066, 0.5475, 0.3226], ["V", "2i", 0.3227, 0.113, 0.316], ["V", "2i", 0.332, 0.3244, 0.8237], ["Te", "2i", 0.0283, 0.2529, 0.3201], ["Te", "2i", 0.063, 0.7718, 0.2826], ["Te", "2i", 0.2758, 0.5703, 0.0202], ["Te", "2i", 0.2823, 0.0642, 0.0199], ["Te", "2i", 0.3811, 0.5885, 0.6319], ["Te", "2i", 0.4208, 0.1129, 0.6296]], "relaxed_in": "r²SCAN", "starting_structure": "a guess, made by putting other elements into another crystal's structure, and relaxing or resizing it with learned potentials"}, "values": {"sites": {"V1": {"Vzz_1e21_V_per_m2": -1.44, "asymmetry": 0.83, "Vzz_axis": "at 33° to its shortest bond (to Te)", "isotope": "51V", "quadrupole_coupling_size_MHz": 1.81, "highest_NQR_line_MHz": 0.36}, "V2": {"Vzz_1e21_V_per_m2": 1.54, "asymmetry": 0.99, "isotope": "51V", "quadrupole_coupling_size_MHz": 1.93, "highest_NQR_line_MHz": 0.37}, "V3": {"Vzz_1e21_V_per_m2": 2.37, "asymmetry": 0.15, "Vzz_axis": "towards a neighbouring Te", "isotope": "51V", "quadrupole_coupling_size_MHz": 2.97, "highest_NQR_line_MHz": 0.636}, "V4": {"Vzz_1e21_V_per_m2": 2.27, "asymmetry": 0.45, "Vzz_axis": "at 44° to its shortest bond (to Te)", "isotope": "51V", "quadrupole_coupling_size_MHz": 2.85, "highest_NQR_line_MHz": 0.599}, "Te1": {"Vzz_1e21_V_per_m2": -8.64, "asymmetry": 0.62}, "Te2": {"Vzz_1e21_V_per_m2": -7.83, "asymmetry": 0.05}, "Te3": {"Vzz_1e21_V_per_m2": -8.26, "asymmetry": 0.31}, "Te4": {"Vzz_1e21_V_per_m2": -6.74, "asymmetry": 0.08}, "Te5": {"Vzz_1e21_V_per_m2": -8.92, "asymmetry": 0.5}, "Te6": {"Vzz_1e21_V_per_m2": -5.46, "asymmetry": 0.47}}}, "ground_state": {"method": "r²SCAN", "program": "dft", "energy_above_hull_meV_per_atom": 4, "magnetic_order": "ferromagnetic"}, "notes_on_the_results": {"notes": ["By Löwdin's projections, V2's d orbitals hold 3.85 electrons, and dxy + dx²−y² − (dxz + dyz)/2 − dz² is +0.06, with z along the axis of Vzz; V3's d orbitals hold 3.81 electrons, and dxy + dx²−y² − (dxz + dyz)/2 − dz² is +0.15, with z along the axis of Vzz; V4's d orbitals hold 3.85 electrons, and dxy + dx²−y² − (dxz + dyz)/2 − dz² is +0.18, with z along the axis of Vzz. These counts move charge from anions to cations, so they compare only between sites with like neighbours, and to about 0.03 electron. A positive imbalance makes Vzz more positive, but uneven p orbitals, which aren't counted, often outweigh it.", "At Te1, Te2, Te3, Te4, Te5 and Te6, a coarser mesh of k-points may change the gradient by up to a quarter, or by 0.04 × 10²¹ V/m² where it is small.", "Where the asymmetry is near 1, Vzz's sign and axis say little."]}, "run_times": {"this_property": ["r²SCAN single point with electric field gradients, 2 runs (20 atoms, spin-polarised): 3.7 min (192 k-points) and 22 min (420 k-points) on 16 vCPUs (AMD EPYC).", "r²SCAN single point (20 atoms, 192 k-points, spin-polarised): 4.2 min on 16 vCPUs (AMD EPYC).", "Together these used 8.0 vCPU-hours."]}}